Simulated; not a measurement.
{"formula": "La2Mg4CuAg", "space_group": "Amm2", "property": "orbital make-up of the electronic states", "method": {"name": "r²SCAN, with Löwdin's projections of the states", "program": "our DFT code", "known_error": "In our tests on 61 crystals, our DFT code and VASP agreed within 0.05 eV on a centre and 1 point on a share nine times in ten, but another choice of orbitals often changes a share by 10 to 60% of itself, and typically moves a centre by 0.1 eV, or by 0.3 for an early metal's d and 0.7 for a metal's p."}, "notes": ["Our DFT code projects the states on free atoms' orbitals, made orthogonal by Löwdin's method, and our own script averages over energy, so counts and shares are approximate.", "A shell's centre is the mean energy of the middle 80% of its filled states, over all its element's atoms, and its marks are the means around their 10% and 90% points. Its count includes its share of the bonds, so a formally empty shell has one too.", "Energies are from the Fermi level, and states are counted down to −12 eV, or −17 for La 5d. A shell may have gaps between its marks, so its centre is a mean and needn't be a level. Weight in a distant band can pull a mark far out, and the centre too.", "Densities of states are of both spins, and are converged to about 5%, except beside narrow peaks and in dips. Those at the Fermi level are averaged over about 0.1 eV, so beside a steep edge they take in its tail.", "The rest of the states lies in shells that aren't named, such as most elements' outer s, or in no orbital, as between the atoms. Most metals' empty p shells aren't projected on, so their neighbours' counts and shares take in part of that weight.", "The d shell of La is wide enough to take in part of the neighbours' states, so its weight in the filled states and at the Fermi level can be too high.", "The f shell of La is empty in the free atom, so its count is mixed in from other states, and its weight in the filled states and at the Fermi level depends much on the projection."], "structure": {"cell": {"a": 8.162, "b": 4.594, "c": 10.422}, "sites": [["La", "2a", 0, 0, 0], ["La", "2b", 0.5, 0, 0.1112], ["Mg", "4c", 0.1887, 0, 0.7065], ["Mg", "4c", 0.2989, 0, 0.4026], ["Cu", "2a", 0, 0, 0.285], ["Ag", "2b", 0.5, 0, 0.8233]], "relaxed_in": "r²SCAN", "starting_structure": "a calculated one from the Open Quantum Materials Database"}, "values": {"filled_shells": {"La 5d": {"electrons_per_atom": 2.8, "centre_eV": -1.6, "lower_mark_eV": -4.1, "upper_mark_eV": -0.3}, "La 4f": {"electrons_per_atom": 0.1, "centre_eV": -1.19, "lower_mark_eV": -4.1, "upper_mark_eV": -0.2}, "Cu 3d": {"electrons_per_atom": 9.8, "centre_eV": -3.2, "lower_mark_eV": -3.5, "upper_mark_eV": -2.8}, "Ag 4d": {"electrons_per_atom": 9.8, "centre_eV": -5.57, "lower_mark_eV": -5.7, "upper_mark_eV": -5.3}}, "states_at_the_fermi_level_per_eV_per_atom": 0.56, "mean_states_per_eV_per_atom_in_ranges_from_the_fermi_level": {"−1.5 to 0 eV": 0.54, "−0.3 to 0 eV": 0.51, "0 to 0.3 eV": 0.62, "0 to 1.5 eV": 0.86}, "shares_at_the_fermi_level_percent": {"La 5d": 56, "La 4f": 5, "Cu 3d": 1, "Ag 4d": 1, "the rest": 38}, "states_at_the_fermi_level_per_eV_per_atom_of_its_element": {"La 5d": 1.25, "La 4f": 0.1, "Cu 3d": 0.048, "Ag 4d": 0.028}}, "ground_state": {"method": "r²SCAN", "program": "our DFT code", "energy_above_hull_meV_per_atom": 4, "magnetic_order": "none"}, "notes_on_the_results": {"notes": ["Within 1.5 eV of the Fermi level the density of states, per eV and atom and averaged over about 0.1 eV, is highest (1.37) at +1.40 eV. Within 1.5 eV of the Fermi level it is lowest (0.33) at +0.75 eV."]}, "run_times": {"this_property": ["Our DFT code, r²SCAN single point with density of states (8 atoms, 405 k-points, 2,048-point k-mesh for the density of states): 38 s on 16 vCPUs (AMD EPYC)."]}}